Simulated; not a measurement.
{"formula": "Y8C3S", "space_group": "R-3m", "property": "Bader charges", "method": {"name": "r²SCAN+rVV10, with Bader's analysis of the density", "program": "our DFT code", "known_error": "In our tests on over 100 crystals, our DFT code's and VASP's mean charges of an element differed by 0.01 e in the median, and by about 0.3 e at most, in perchlorates, where our DFT code's match a calculation with all the electrons."}, "notes": ["Sites are numbered by element in the order of the structure's list, and are given only where an element's atoms differ by 0.05 e or more.", "A Bader charge is not an oxidation state: in a salt it's usually smaller, and in an alloy it also counts how the atoms share the space.", "Our own script averages the atoms' charges, and gives any maximum of the density on a bond between two like atoms of a non-metal or metalloid to those atoms.", "Electrons between the atoms, as in an electride, count as an atom's unless the density has a maximum there."], "caution": "The crystal's structure or ground state is in some doubt; see the notes after the results.", "structure": {"cell": {"a": 7.353, "c": 18.322}, "sites": [["Y", "6c", 0, 0, 0.2398], ["Y", "18h", 0.1549, 0.8451, 0.0905], ["C", "9d", 0.5, 0, 0.5], ["S", "3b", 0, 0, 0.5]], "relaxed_in": "r²SCAN+rVV10", "starting_structure": "a calculated one from the Alexandria database"}, "values": {"mean_charges_e": {"Y": 1.22, "C": -2.45, "S": -1.82}, "charges_of_unlike_sites_e": {"Y1": 1.35, "Y2": 1.18}, "mean_basin_volumes_Å3": {"Y": 23.3, "C": 21.8, "S": 26.9}, "electrons_outside_the_atoms_per_formula_unit": 0.6}, "ground_state": {"method": "r²SCAN+rVV10", "program": "our DFT code", "energy_above_hull_meV_per_atom": 49, "magnetic_order": "ferromagnetic", "kind_of_order_is_decided_in_this_method": false}, "notes_on_the_results": {"notes": ["The density has maxima away from the nuclei, whose 0.60 electrons per formula unit belong to no atom.", "The basins leave out 2% of the cell, where the density is under 0.001 electrons per bohr³ or belongs to no atom.", "The remaining notes are on the crystal's structure and ground state.", "The magnetic order is undecided, since the lowest states are too close to rank with confidence. DFT often gives a metal weak moments that the real one lacks, so this one's may not be real."]}, "run_times": {"this_property": ["Our DFT code, r²SCAN+rVV10 single point with Bader charges (12 atoms, 7×7×7 k-mesh, spin-polarised): 46 s on 16 vCPUs (AMD EPYC)."]}}